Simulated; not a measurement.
{"formula": "Cr2TaO6", "space_group": "P-31m", "property": "magnetic ordering temperature, exchange couplings and magnons", "method": {"name": "r²SCAN linear response, with a classical Monte Carlo", "program": "The DFT code and UppASD 6.0.2"}, "notes": ["The spins are turned slightly, with all the electrons free to relax, and the energy is mapped on E = −Σ J e·e over pairs of unit vectors, so a positive J favours parallel spins.", "The response leaves out the U with which the crystal was relaxed.", "The Curie–Weiss temperature is much rougher than an ordering temperature, and can have the wrong sign where couplings compete.", "A coupling's neighbours are the number of such pairs that an atom of its first site has, on average.", "The values leave out spin–orbit coupling.", "The remaining notes are on the crystal's structure and ground state.", "r²SCAN+U can choose the wrong magnetic order, or give one to a crystal that really has none."], "caution": "Some of these results are doubtful; see the notes after them.", "structure": {"cell": {"a": 4.885, "c": 4.405}, "sites": [["Cr", "2c", "1/3", "2/3", 0], ["Ta", "1b", 0, 0, 0.5], ["O", "6k", 0.3352, 0, 0.2412]], "relaxed_in": "r²SCAN+U (U = 1 eV on Cr)", "starting_structure": "a calculated one from the Alexandria database"}, "values": {"curie_temperature_K": 180, "mean_field_temperature_K": 223, "curie_weiss_temperature_K": 223, "model_keeps_the_order": true, "magnon_bandwidth_meV": 71, "spin_wave_stiffness_meV_Å2": 128, "exchange_stiffness_pJ_per_m": 2.8, "mean_spins_with_what_they_induce_μB": {"Cr": 2.5}, "chief_couplings": [{"pair": "Cr–Cr", "distance_Å": 2.82, "neighbours": 3, "J_meV": 3.0}, {"pair": "Cr–Cr", "distance_Å": 4.41, "neighbours": 2, "J_meV": 8.6}, {"pair": "Cr–Cr", "distance_Å": 4.88, "neighbours": 6, "J_meV": 1.3}, {"pair": "Cr–Cr", "distance_Å": 5.23, "neighbours": 6, "J_meV": 3.0}, {"pair": "Cr–Cr", "distance_Å": 5.64, "neighbours": 3, "J_meV": 2.6}, {"pair": "Cr–Cr", "distance_Å": 6.58, "neighbours": 6, "J_meV": 0.48}, {"pair": "Cr–Cr", "distance_Å": 6.58, "neighbours": 6, "J_meV": 0.35}]}, "ground_state": {"method": "r²SCAN+U", "program": "dft", "energy_above_hull_meV_per_atom": 50, "magnetic_order": "ferromagnetic"}, "notes_on_the_results": {"notes": ["An oxide or a halide without a gap is often a false metal, whose couplings can be far from the real crystal's.", "In this calculation it is a metal. The moment on Ta (0.14 μB) counts as induced, and not as a spin. Induced moments are by Hirshfeld's partitioning.", "All of one atom's couplings add up to: Cr +57.7 meV. The model fades them out between 12 and 24 Å, and each sum is of the faded ones, though the chief couplings are given whole.", "In the model this order is stable against every small turn, so no spiral, canting or other order lies lower.", "The magnons are from linear spin-wave theory without anisotropy. Their stiffness is the geometric mean of three principal values that run from 91 to 250 meV Å². The higher magnons would be broadened by the electrons' spin flips.", "The response is on a k-mesh of 1,100 points, with a smearing of 0.1 eV.", "A metal's distant couplings converge slowly. In our test on 142 metals of up to 16 atoms, by the force theorem, a k-mesh 1.5 times as fine, with the couplings faded out by 36 Å, changed the mean-field temperature by a median 1%. It changed those stiffnesses and magnon speeds that we would give as values by a median 3%, and one in ten by over 14%, and it reversed the order's stability against small turns in 9 of the metals.", "The remaining notes are on the crystal's structure and ground state.", "The crystal comes out as a metal with its U, which suits insulators: a U favours moments, and an order of charges or orbitals that would open a gap can be missed."]}, "run_times": {"this_property": ["r²SCAN single point (9 atoms, 6×6×6 k-mesh, spin-polarised, light settings): 16 s on 4 vCPUs (Intel Xeon).", "r²SCAN single point with exchange couplings (9 atoms, 1,100 k-points, spin-polarised): 6.5 min on 4 vCPUs (Intel Xeon).", "UppASD, classical Heisenberg Monte Carlo temperature scan with the model's ground state and spin waves (2 spins and 1,258 couplings per cell, supercells of some thousands of spins): 8.3 min on 2 vCPUs (AMD EPYC).", "Together these used 44 vCPU-minutes."]}}